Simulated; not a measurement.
{"formula": "MgPdRh2O6", "space_group": "Cmmm", "property": "magnetic ordering temperature, exchange couplings and magnons", "method": {"name": "r²SCAN linear response, with a classical Monte Carlo", "program": "The DFT code and UppASD 6.0.2"}, "notes": ["These values belong to the calculated collinear order, which may well not be the real one, and another order would have others.", "The spins are turned slightly, with all the electrons free to relax, and the energy is mapped on E = −Σ J e·e over pairs of unit vectors, so a positive J favours parallel spins.", "The Curie–Weiss temperature is much rougher than an ordering temperature, and can have the wrong sign where couplings compete.", "A coupling's neighbours are the number of such pairs that an atom of its first site has, on average.", "An element's sites are numbered as they come in the structure.", "The remaining notes are on the crystal's structure and ground state.", "Without a U, r²SCAN can turn an insulating oxide or halide with moments into a metal.", "r²SCAN can give a metal moments that are too large, or that the real one lacks, and can choose the wrong order."], "caution": "Some of these results are doubtful; see the notes after them.", "structure": {"cell": {"a": 7.107, "b": 9.916, "c": 3.11}, "sites": [["Mg", "2a", 0, 0, 0], ["Pd", "2b", 0.5, 0, 0], ["Rh", "4f", 0.25, 0.25, 0.5], ["O", "4j", 0, 0.1523, 0.5], ["O", "8p", 0.2018, 0.3683, 0]], "relaxed_in": "r²SCAN", "starting_structure": "a calculated one from the Open Quantum Materials Database"}, "values": {"curie_temperature_K": 193, "mean_field_temperature_K": 245, "curie_weiss_temperature_K": 245, "model_keeps_the_order": true, "magnon_bandwidth_meV": 239, "spin_wave_stiffness_meV_Å2": 571, "exchange_stiffness_pJ_per_m": 3.5, "mean_spins_with_what_they_induce_μB": {"Rh": 0.83}, "chief_couplings": [{"pair": "Rh–Rh", "distance_Å": 3.11, "neighbours": 2, "J_meV": 10.9}, {"pair": "Rh–Rh", "distance_Å": 3.55, "neighbours": 2, "J_meV": 9.3}, {"pair": "Rh–Rh", "distance_Å": 4.72, "neighbours": 4, "J_meV": 1.9}, {"pair": "Rh–Rh", "distance_Å": 6.1, "neighbours": 2, "J_meV": 1.4}, {"pair": "Rh–Rh", "distance_Å": 6.1, "neighbours": 2, "J_meV": 0.3}, {"pair": "Rh–Rh", "distance_Å": 6.85, "neighbours": 4, "J_meV": 1.4}, {"pair": "Rh–Rh", "distance_Å": 6.85, "neighbours": 4, "J_meV": 0.3}, {"pair": "Rh–Rh", "distance_Å": 8.71, "neighbours": 4, "J_meV": 0.5}, {"pair": "Rh–Rh", "distance_Å": 8.71, "neighbours": 4, "J_meV": 0.12}, {"pair": "Rh–Rh", "distance_Å": 9.33, "neighbours": 2, "J_meV": 0.9}]}, "ground_state": {"method": "r²SCAN", "program": "dft", "energy_above_hull_meV_per_atom": 60, "magnetic_order": "ferromagnetic"}, "notes_on_the_results": {"notes": ["An oxide or a halide without a gap is often a false metal, whose couplings can be far from the real crystal's.", "In this calculation it is a metal. The moment on O1 (0.12 μB) counts as induced, and not as a spin. Induced moments are by Hirshfeld's partitioning.", "All of one atom's couplings add up to: Rh +63.3 meV. The model fades them out between 12 and 24 Å, and each sum is of the faded ones, though the chief couplings are given whole.", "In the model this order is stable against every small turn, so no spiral, canting or other order lies lower.", "Moments this small change their size as they turn, which the model leaves out, so the temperatures may be wrong by a factor of two or more.", "The magnons are from linear spin-wave theory without anisotropy. Their stiffness is the geometric mean of three principal values that run from 420 to 790 meV Å². The higher magnons would be broadened by the electrons' spin flips. The model holds these small moments at a fixed size, so its magnons may be far off.", "The response is on a k-mesh of 1,024 points, with a smearing of 0.1 eV.", "A metal's distant couplings converge slowly. In our test on 142 metals of up to 16 atoms, by the force theorem, a k-mesh 1.5 times as fine, with the couplings faded out by 36 Å, changed the mean-field temperature by a median 1%. It changed those stiffnesses and magnon speeds that we would give as values by a median 3%, and one in ten by over 14%, and it reversed the order's stability against small turns in 9 of the metals.", "The remaining notes are on the crystal's structure and ground state.", "The ground state leaves out spin–orbit coupling, which is strong on Rh, and can change or remove the moments, and with them the order and any gap."]}, "run_times": {"this_property": ["r²SCAN single point (10 atoms, 144 k-points, spin-polarised, light settings): 9 s on 4 vCPUs (AMD EPYC).", "r²SCAN single point with exchange couplings (10 atoms, 1,024 k-points, spin-polarised): 5.3 min on 8 vCPUs (Intel Xeon).", "UppASD, classical Heisenberg Monte Carlo temperature scan with the model's ground state and spin waves (2 spins and 1,058 couplings per cell, supercells of some thousands of spins): 5.7 min on 2 vCPUs (AMD EPYC).", "Together these used 55 vCPU-minutes."]}}